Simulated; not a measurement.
{"series": "Capture at the levels of B_Al–Li_Al in wurtzite AlN", "what_changes": "the charge", "about": "These values are gathered from the members' own records, and the series may have further members that aren't given here. A pair of members is compared in the methods that have both. The methods disagree on it if two put it in opposite orders, each by more than any stated margin, and it's otherwise too close to tell if one is within that margin. Signs are counted likewise. A percentage is null where the mean size is within the margin. Agreement between methods doesn't show that they're right.", "quantities": [{"quantity": "the level above the valence band, in eV", "methods_and_checks": ["DFT, in supercells of 120 to 224 sites, with the screened hybrid HSE06, r²SCAN with 1/ε∞ of exact exchange (DD-r²SCAN), the middle-range hybrid HISS and plain r²SCAN. Each has its own band edges and its own curves, along the line between the two charges' minima. A small v is a vacancy. HSE06's levels passed their lab check, missing 55 measured ones, mostly in Si, Ge and GaN, by 0.13 eV on average (10% of the gap), while HISS's and r²SCAN's failed it. HSE06's differences within a host missed by 0.14 eV, nearly their own mean size, its only three in oxides were about 0.4 eV too shallow, and no gate oxide or silicon nitride was checked."], "members": [{"member": "(+2/+1)", "note": "Its own record has further notes. It's outside the gap in r²SCAN. The search for starts, in HSE06 or r²SCAN, met a state well under its own lowest B_Al–Li_Al(+2), at this charge or another, in which the host had rearranged further or another defect had formed. That state wasn't taken as a start. The search for starts, in HSE06 or r²SCAN, met a state well under its own lowest B_Al–Li_Al(+1), at this charge or another, in which the host had rearranged further or another defect had formed. That state wasn't taken as a start.", "DD-r²SCAN": 0.89, "HISS": 0.82, "r²SCAN": -0.11}, {"member": "(0/-1)", "HSE06": 1.16, "DD-r²SCAN": 1.69, "HISS": 1.6, "r²SCAN": 0.73}, {"member": "(-1/-2)", "HSE06": 2.07, "DD-r²SCAN": 2.63, "HISS": 2.58, "r²SCAN": 1.55}]}, {"quantity": "the mean of the two charges' relaxation energies, in eV", "methods_and_checks": ["DFT, in supercells of 120 to 224 sites, with the screened hybrid HSE06, r²SCAN with 1/ε∞ of exact exchange (DD-r²SCAN), the middle-range hybrid HISS and plain r²SCAN. Each has its own band edges and its own curves, along the line between the two charges' minima. A small v is a vacancy. These missed their lab check: 20 in HSE06, mostly in GaN, were too large by 0.17 eV on average (53% of their mean), as an offset and not a factor, though changes within a host were good to 28%."], "members": [{"member": "(+2/+1)", "note": "Its own record has further notes.", "HSE06": 0.78, "DD-r²SCAN": 0.89, "HISS": 0.99, "r²SCAN": 0.56}, {"member": "(0/-1)", "HSE06": 0.74, "DD-r²SCAN": 0.87, "HISS": 0.96, "r²SCAN": 0.52}, {"member": "(-1/-2)", "HSE06": 0.92, "DD-r²SCAN": 1.01, "HISS": 1.06, "r²SCAN": 0.75}], "agreement": {"margin": 0.03, "all methods": {"on_each_member's_sign": {"agree": 3, "disagree": 0}, "on_each_pair's_order": {"disagree": 0}}, "DD-r²SCAN against HSE06": {"on_each_member's_sign": {"agree": 3, "disagree": 0}, "on_each_pair's_order": {"disagree": 0}, "mean_difference": 0.11, "mean_absolute_difference_as_percent_of_the_mean_size": 13.5, "mean_absolute_difference_in_changes_between_members_as_percent_of_their_mean_size": 22.2}, "HISS against HSE06": {"on_each_member's_sign": {"agree": 3, "disagree": 0}, "on_each_pair's_order": {"disagree": 0}, "mean_difference": 0.19, "mean_absolute_difference_as_percent_of_the_mean_size": 23.4, "mean_absolute_difference_in_changes_between_members_as_percent_of_their_mean_size": 44.4}, "r²SCAN against HSE06": {"on_each_member's_sign": {"agree": 3, "disagree": 0}, "on_each_pair's_order": {"agree": 3, "disagree": 0}, "mean_difference": -0.203, "mean_absolute_difference_as_percent_of_the_mean_size": 25.0, "mean_absolute_difference_in_changes_between_members_as_percent_of_their_mean_size": 27.8}}}, {"quantity": "the classical barrier to capturing a hole, in eV, where the level is in the gap and the curves give one under 2.5", "methods_and_checks": ["DFT, in supercells of 120 to 224 sites, with the screened hybrid HSE06, r²SCAN with 1/ε∞ of exact exchange (DD-r²SCAN), the middle-range hybrid HISS and plain r²SCAN. Each has its own band edges and its own curves, along the line between the two charges' minima. A small v is a vacancy. These missed their lab check: half of 16 in HSE06 were 0.12 to 2.3 eV where the measured activation energy is under 0.09, so a high one doesn't show that the real capture is slow."], "members": [{"member": "(+2/+1)", "note": "Its own record has further notes. DD-r²SCAN's rests on an extended curve.", "HSE06": 0.06, "DD-r²SCAN": 0.0, "HISS": 0.01}, {"member": "(0/-1)", "note": "HSE06's, DD-r²SCAN's, HISS's and r²SCAN's rest on an extended curve.", "r²SCAN": 0.05}, {"member": "(-1/-2)", "note": "HSE06's is 0.5 to 0.7, by where the extension begins. DD-r²SCAN's and HISS's rest on an extended curve."}]}]}